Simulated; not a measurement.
{"formula": "Cs2RbPuCl6", "space_group": "P2_1/c", "property": "magnetic ground state among collinear orders", "method": {"name": "r²SCAN+rVV10", "program": "dft", "known_error": "On compounds of Ce, Yb and the actinides in our tests, it told rightly whether a magnet has a net moment or is an antiferromagnet in 29 of 41, and gave moments to 30 of 43 that have no magnetic order."}, "notes": ["The moments are spins alone, and a site's is that within a sphere whose radius is about 0.4 of its atom's shortest bond.", "The values with spin–orbit coupling rest on a further run, with no atom moved and the spins started along c. All the others leave it out. A small change in an actinide's spin doesn't show that the coupling matters little.", "A partly filled 5f shell has several states in r²SCAN, and a calculation can end in one that is up to 0.1 eV per atom above the lowest, with another gap and another ranking of the magnetic orders.", "The moments on plutonium are the spins alone, without the orbital moment, which opposes the spin and is usually as large or larger. The real moments on plutonium, and their order, may be quite different, or they may vanish. With five 5f electrons plutonium's real moment is about 1 μB at most, and with six it is zero, so a larger spin here doesn't mean a larger real moment.", "This is the lowest state found from seven collinear starts.", "r²SCAN puts the filled 5f levels of plutonium too high and the empty ones too low, so the real gap may be much wider than r²SCAN's, as it was by 1.5 to 2 eV in our tests of three dioxides.", "With spin–orbit coupling a gap in r²SCAN+rVV10 is usually too narrow, so it needn't be nearer the real one than the gap without."], "caution": "Some of these results are doubtful; see the notes after them.", "structure": {"cell": {"a": 7.632, "b": 8.347, "c": 13.798, "beta": 124.23}, "sites": [["Cs", "4e", 0.2787, 0.0723, 0.7515], ["Rb", "2a", 0, 0, 0], ["Pu", "2d", 0.5, 0, 0.5], ["Cl", "4e", 0.1818, 0.0264, 0.268], ["Cl", "4e", 0.2464, 0.6721, 0.0409], ["Cl", "4e", 0.38, 0.2206, 0.0476]], "relaxed_in": "r²SCAN+rVV10", "starting_structure": "a calculated one from the Alexandria database"}, "values": {"magnetic_order": "ferromagnetic", "kind_of_order_is_decided_in_this_method": false, "net_moment_μB_per_formula_unit": 5.0, "magnetisation_T": 0.16, "site_moments_μB": {"Pu": 4.7}, "with_spin_orbit": {"sizes_of_spin_moments_μB": {"Pu": 4.54}, "net_spin_moment_μB_per_formula_unit": 4.85}, "without_it_on_the_same_k_points": {"sizes_of_spin_moments_μB": {"Pu": 4.7}, "net_spin_moment_μB_per_formula_unit": 5.0}}, "ground_state": {"method": "r²SCAN+rVV10", "program": "dft", "energy_above_hull_meV_per_atom": 23}, "notes_on_the_results": {"notes": ["The lowest orders that were compared lie within 1 meV per magnetic atom of each other, so in this method the crystal would order only below about 10 K, if at all, unless other pairs of spins couple more strongly.", "The magnetic order is undecided, since the lowest states are too close to rank with confidence. One of them has opposed spins and no net moment, and the values are for another."]}}